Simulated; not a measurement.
{"formula": "Ca5Ga2As", "space_group": "I4/mcm", "property": "electric field gradients and quadrupole couplings", "method": {"name": "r²SCAN", "program": "dft", "known_error": "These runs use the DFT code's usual PAW data, as the ground state did."}, "notes": ["The gradients are for atoms at rest. Vzz is the tensor's principal value of largest size. A coupling is the size of eQVzz/h, for the isotope's tabulated quadrupole moment Q (Stone, IAEA, INDC(NDS)-0833, 2021). A site's number counts its element's sites in the structure's order."], "caution": "Some of these results are doubtful; see the notes after them.", "structure": {"cell": {"a": 7.851, "c": 14.326}, "sites": [["Ca", "4c", 0, 0, 0], ["Ca", "16l", 0.174, 0.674, 0.1443], ["Ga", "8h", 0.3863, 0.8863, 0], ["As", "4a", 0, 0, 0.25]], "relaxed_in": "r²SCAN", "starting_structure": "a calculated one from the Alexandria database"}, "values": {"sites": {"Ca1": {"Vzz_1e21_V_per_m2": 3.96, "asymmetry": 0.07, "isotope": "43Ca", "quadrupole_coupling_size_MHz": 3.9, "highest_NQR_line_MHz": 0.836}, "Ca2": {"Vzz_1e21_V_per_m2": -1.27, "asymmetry": 0.28, "isotope": "43Ca", "quadrupole_coupling_size_MHz": 1.25, "highest_NQR_line_MHz": 0.266}, "Ga": {"Vzz_1e21_V_per_m2": -4.71, "asymmetry": 0.43, "isotope": "69Ga", "quadrupole_coupling_size_MHz": 19.5, "highest_NQR_line_MHz": 10.0}, "As": {"Vzz_1e21_V_per_m2": 0.85, "asymmetry": 0.92, "Vzz_axis": "along c (towards a neighbouring Ca)", "isotope": "75As", "quadrupole_coupling_size_MHz": 6.37, "highest_NQR_line_MHz": 3.61}}}, "ground_state": {"method": "r²SCAN", "program": "dft", "energy_above_hull_meV_per_atom": 60, "magnetic_order": "ferromagnetic", "kind_of_order_is_decided_in_this_method": false}, "notes_on_the_results": {"notes": ["At Ca1, Ca2 and Ga, a coarser mesh of k-points may change the gradient by up to a quarter, or by 0.04 × 10²¹ V/m² where it is small.", "The gradients are those of the magnetic state, whose order, uneven filling of the orbitals or slight distortion can give a site a gradient or an asymmetry that the structure's symmetry forbids. Where it makes a site's atoms differ, the largest is given. Vzz runs from −1.27 to −1.10 at Ca2 and from −4.71 to −3.40 at Ga. An NQR line leaves out the hyperfine field of that order, which would split it.", "Where the asymmetry is near 1, Vzz's sign and axis say little.", "The remaining notes are on the crystal's structure and ground state.", "The magnetic order is undecided, since the lowest states are too close to rank with confidence. DFT often gives a metal weak moments that the real one lacks, so this one's may not be real.", "In its magnetic order, a distortion shifts atoms by up to 0.01 Å, which is averaged out in the structure that is given."]}, "run_times": {"this_property": ["r²SCAN single point with electric field gradients (16 atoms, 432 k-points, spin-polarised): 2.8 min on 16 vCPUs (Intel Xeon).", "r²SCAN single point with electric field gradients on a coarser k-mesh as a check (16 atoms, 200 k-points, spin-polarised): 4.8 min on 4 vCPUs (Intel Xeon).", "Together these used 63 vCPU-minutes."]}}